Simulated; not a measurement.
{"formula": "Y2(CN2)3", "space_group": "C2/m", "property": "point defect", "of": {"defect": "N vacancy", "site": ["N", "4i", 0.31, 0, 0.6682]}, "method": {"name": "DD-RSH-CAM supercell at one k-point, with the atoms held where r²SCAN left them after a search in PBEsol, and corrected for its size", "program": "VASP 6.6.1, with our DFT code for the band gap and the permittivities, and pydefect 0.10.1 for the correction", "known_error": "Seven anion vacancies' levels were 0.2 eV from measured ones on average."}, "notes": ["The remaining notes are on the crystal's structure and ground state.", "The gap in r²SCAN is typically 20 to 30% too narrow, by our tests."], "caution": "Some of these results are doubtful; see the notes after them.", "structure": {"cell": {"a": 14.299, "b": 3.779, "c": 5.22, "beta": 95.95}, "sites": [["Y", "4i", 0.1342, 0, 0.5704], ["C", "2a", 0, 0, 0], ["C", "4i", 0.3284, 0, 0.9057], ["N", "4i", 0.0118, 0, 0.2354], ["N", "4i", 0.31, 0, 0.6682], ["N", "4i", 0.3434, 0, 0.1377]], "relaxed_in": "r²SCAN", "starting_structure": "a calculated one from the Materials Cloud three-dimensional crystals database, as copied in the data set Massive Atomic Diversity"}, "values": {"host_band_gap_eV": 4.54, "stable_charges": [1, 0], "further_charges_may_be_stable": true, "transition_levels": [{"charges": "+1/0", "above_valence_band_eV": null, "below_conduction_band_eV": null}]}, "ground_state": {"method": "r²SCAN", "program": "our DFT code", "energy_above_hull_meV_per_atom": 0, "magnetic_order": "none"}, "notes_on_the_results": {"notes": ["Charges from +3 to +1 were calculated, in a supercell of 66 atoms whose images lie 10.1 Å apart. There, at one mean-value k-point, away from Γ, VASP relaxed six defect structures with PBEsol, and then, with r²SCAN, the best at each charge that the defect held. A relaxation stops, often at its first step in the second functional, once it is predicted to gain under 4 meV more in the first or 8 meV in the second, and that gain is counted. One that runs out of steps may have up to 50 meV left. The size correction (after Kumagai and Oba) uses a static permittivity of 7.9 to 15.9 by axis. Of three sites it is on the one that is lowest at a charge of +3, by 0.05 and 0.07 eV in PBEsol. Its other charges were started only there, and on another site its levels may differ.", "VASP then ran DD-RSH-CAM on two of the defect's structures and on the perfect cell, with the atoms held. Those are the states that were stable in r²SCAN or might become so, and the hybrid hasn't tested any other charge. The valence-band top is the perfect cell's highest level, moved by r²SCAN's step from its k-point to the true top, and the gap of 4.5 eV is DD-RSH-CAM's by our DFT code. DD-RSH-CAM's share of exact exchange falls from 100% at short range to 24% at long range, which is the inverse of the crystal's electronic permittivity, and is half way between at 0.3 Å.", "As the Fermi level rises through the gap, the defect's charge goes from +1 to 0. (+1/0) isn't settled: at a charge of 0, the study in r²SCAN, with self-interaction taken out, traps its electron, and the hybrid binds it less than that study does, and by under 0.6 eV if at all, on a structure from that study. It isn't known whether the defect can turn negative.", "Counting from the valence-band top, the study from r²SCAN's energies, in HSE06's gap of 3.6 eV, has (+1/0) at 2.76 eV. That puts (+1/0) 0.81 eV below HSE06's conduction-band bottom. That study's energy at a charge of 0 isn't plain r²SCAN's, whose self-interaction tends to spread a carrier. The trapped electron's energy is taken from its orbital, as calculated in the same structure without that carrier. Not all of that study's levels are settled.", "At a charge of +1, its nearest C (at first 1.24 Å away) moves about 0.3 Å inwards.", "At a charge of +1, DD-RSH-CAM leaves a force of 1.0 eV/Å, net of any in the perfect cell, on an atom, so that state might gain up to some tenths of an eV by relaxing. With self-interaction taken out, the study in r²SCAN traps an electron 0.81 eV from the conduction-band bottom, at a charge of 0. Methods can differ by half an eV or more on such a carrier, even on one structure.", "These further numbers aren't settled. A state at a charge of 0 isn't counted, since a carrier is bound less than in r²SCAN with its self-interaction taken out. If it is counted, then by DD-RSH-CAM's own states, at +1 and 0, (+1/0) lies 0.41 eV below the conduction-band bottom.", "No starting structure put a second electron into the first one's distortion, so a state with two may lie lower than any here, which would deepen its level or add one."]}, "run_times": {"this_property": ["Our DFT code, r²SCAN DFPT permittivity and Born charges with their ground state (11 atoms, 135 k-points, further k-points of its own for the field's response): 9 s on 16 vCPUs (Intel Xeon).", "Our DFT code, RPA@r²SCAN dielectric matrix at one q-point with its ground state (11 atoms, 6 k-points, 1,259 empty bands, 150 eV screening cutoff): 17 s on 16 vCPUs (AMD EPYC).", "Our DFT code, DD-RSH-CAM single point (11 atoms, 72 k-points): 26 s on 16 vCPUs (AMD EPYC).", "Our DFT code, DD-RSH-CAM's screened stand-in single point with band energies (11 atoms, 72 k-points, bands at 3 k-points): 58 s on 16 vCPUs (AMD EPYC).", "Our DFT code, r²SCAN single point (11 atoms, 72 k-points): 6 s on 4 vCPUs (Intel Xeon).", "Our DFT code, HSE06 single point with band energies (11 atoms, 72 k-points, bands at 3 k-points): 37 s on 16 vCPUs (AMD EPYC).", "Our DFT code, r²SCAN single point with band energies (11 atoms, 162 k-points, bands at 4 k-points): 8 s on 4 vCPUs (AMD EPYC).", "Our DFT code, r²SCAN DFPT Γ-point phonons, permittivity and Born charges with their ground state (11 atoms, 135 k-points, further k-points of its own for the field's response): 19 s on 16 vCPUs (AMD EPYC).", "pydefect, finite-size charge corrections, 11 runs: 2 to 4 s each on 4 vCPUs, summing to 27 s.", "Its runs, timed or not, include those on the perfect crystal, and the semilocal search for the defect's structures."]}}